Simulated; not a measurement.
{"formula": "Li3SbO4", "space_group": "P2/c", "property": "point defect", "of": {"defect": "Li on Sb's site"}, "method": {"name": "DD-RSH-CAM supercell at one k-point, with the atoms held where r²SCAN left them after a search in PBEsol, and corrected for its size", "program": "VASP 6.6.1, with our DFT code for the band gap and the permittivities, and pydefect 0.10.1 for the correction"}, "notes": ["Charges from +2 to −4 were calculated, in a supercell of 96 atoms whose images lie 9.9 Å apart. There, at one mean-value k-point, away from Γ, VASP relaxed 31 defect structures with PBEsol, and then, with r²SCAN, the best at each charge that the defect held. A relaxation stops, often at its first step in the second functional, once it is predicted to gain under 4 meV more in the first or 8 meV in the second, and that gain is counted. One that runs out of steps may have up to 50 meV left. The size correction (after Kumagai and Oba) uses a static permittivity of 11.6 to 14.1 by axis.", "VASP then ran DD-RSH-CAM on seven of the defect's structures and on the perfect cell, with the atoms held. Those are the states that were stable in r²SCAN or might become so, and the hybrid hasn't tested any other charge. The valence-band top is the perfect cell's highest level, moved by r²SCAN's step from its k-point to the true top, and the gap of 7.1 eV is DD-RSH-CAM's by our DFT code. These values leave out spin–orbit coupling, which hardly changes the ground state's gap. DD-RSH-CAM's share of exact exchange falls from 100% at short range to 30% at long range, which is the inverse of the crystal's electronic permittivity, and is half way between at 0.3 Å.", "This Li has no valence electron left to give once the defect's charge is −4, so at −2 and 0 the further holes are on the host's atoms. Only the nearest neighbours are listed, so longer bonds may be left out.", "In our tests on nine oxides of Zn, Cd or main-group metals, DD-RSH-CAM's gap was always wider than the measured one, by 0.7 eV on average. So this gap may be too wide, and levels may lie nearer one edge or both than is given.", "The remaining notes are on the crystal's structure and ground state.", "The gap in r²SCAN is typically 20 to 30% too narrow, by our tests."], "caution": "Some of these results are doubtful; see the notes after them.", "structure": {"cell": {"a": 5.113, "b": 6.079, "c": 5.113, "beta": 108.54}, "sites": [["Li", "2e", 0, 0.0709, 0.25], ["Li", "2e", 0, 0.6469, 0.25], ["Li", "2f", 0.5, 0.8891, 0.25], ["Sb", "2f", 0.5, 0.3555, 0.25], ["O", "4g", 0.255, 0.1386, 0.0227], ["O", "4g", 0.2762, 0.3977, 0.5061]], "relaxed_in": "r²SCAN", "starting_structure": "a measured one from the Crystallography Open Database"}, "values": {"host_band_gap_eV": 7.06, "stable_charges": [1, 0, -1, -2, -4], "transition_levels": [{"charges": "+1/0", "above_valence_band_eV": 1.85, "below_conduction_band_eV": 5.21}, {"charges": "0/-1", "above_valence_band_eV": 2.99, "below_conduction_band_eV": 4.07}, {"charges": "-1/-2", "above_valence_band_eV": 3.98, "below_conduction_band_eV": 3.08}, {"charges": "-2/-4", "above_valence_band_eV": 4.63, "below_conduction_band_eV": 2.43}]}, "ground_state": {"method": "r²SCAN", "program": "our DFT code", "energy_above_hull_meV_per_atom": 0, "magnetic_order": "none"}, "notes_on_the_results": {"notes": ["As the Fermi level rises through the gap, the defect's charge goes from +1 to 0, then −1, then −2, then −4. (+1/0) lies 1.85 eV above the valence-band top and 5.21 eV below the conduction-band bottom. (0/−1) lies 2.99 eV above the valence-band top and 4.07 eV below the conduction-band bottom. (−1/−2) lies 3.98 eV above the valence-band top and 3.08 eV below the conduction-band bottom. (−2/−4) lies 4.63 eV above the valence-band top and 2.43 eV below the conduction-band bottom. It takes more than one electron at once (negative U), and there the charge −3 lies 0.20 eV higher.", "Counting from the valence-band top, the study from r²SCAN's energies, in HSE06's gap of 5.1 eV, has (+1/0) at 1.21 eV; (0/−1) at 1.68 eV; (−1/−2) at 2.55 eV; (−2/−3) at 3.01 eV; (−3/−4) at 3.51 eV. That puts (+1/0) 3.94 eV, (0/−1) 3.46 eV, (−1/−2) 2.60 eV, (−2/−3) 2.13 eV and (−3/−4) 1.64 eV below HSE06's conduction-band bottom.", "At a charge of −4, it has 6 O at 1.97 to 2.35 Å, where Sb had 6 O at 1.93 to 2.05 Å. At a charge of −2, it has 6 O at 1.90 to 2.16 Å, where Sb had 6 O at 1.93 to 2.05 Å, and lies 0.4 Å off the site, and two O have formed a bond of 1.55 Å. At a charge of −1, with one unpaired electron and 92% of the atoms' spin on two O, it has 5 O at 1.82 to 2.13 Å, where Sb had 6 O at 1.93 to 2.05 Å (of which 1 O is now 2.41 Å away), and lies 0.5 Å off the site, and one O atom has moved 1.4 Å off its site, and two O have formed a bond of 1.38 Å. At a charge of 0, it has 4 O at 1.81 to 1.91 Å, where Sb had 6 O at 1.93 to 2.05 Å (of which 2 O are now 2.24 to 2.39 Å away), and lies 0.6 Å off the site, and one O atom has moved 1.7 Å off its site, and two O have formed a bond of 1.44 Å. At a charge of +1, with one unpaired electron and 77% of the atoms' spin on two O, it has 5 O at 1.84 to 2.24 Å, where Sb had 6 O at 1.93 to 2.05 Å (of which 1 O is now 2.38 Å away), and lies 0.7 Å off the site, and one O atom has moved 1.7 Å off its site, and two O have formed a bond of 1.39 Å.", "At a charge of +1, DD-RSH-CAM leaves a force of 3.0 eV/Å, net of any in the perfect cell, on an atom, so that state might gain up to some tenths of an eV by relaxing."], "on_the_method": {"known_error": "This sort of defect wasn't checked systematically, but donors' levels deeper than 0.1 eV were 0.4 eV from measured ones on average, and anion vacancies' 0.2 eV."}}, "run_times": {"this_property": ["Our DFT code, r²SCAN DFPT permittivity and Born charges with their ground state (16 atoms, 60 k-points, further k-points of its own for the field's response): 11 s on 16 vCPUs (AMD EPYC).", "Our DFT code, RPA@r²SCAN dielectric matrix at one q-point with its ground state (16 atoms, 4 k-points, 628 empty bands, 150 eV screening cutoff): 11 s on 16 vCPUs (AMD EPYC).", "Our DFT code, DD-RSH-CAM single point (16 atoms, 45 k-points): 21 s on 16 vCPUs (AMD EPYC).", "Our DFT code, DD-RSH-CAM's screened stand-in single point with band energies (16 atoms, 45 k-points, bands at 2 k-points): 94 s on 16 vCPUs (Intel Xeon).", "Our DFT code, r²SCAN single point (16 atoms, 60 k-points): 8 s on 4 vCPUs (Intel Xeon 6975P-C).", "Our DFT code, HSE06 single point with band energies (16 atoms, 45 k-points, bands at 2 k-points): 59 s on 16 vCPUs (Intel Xeon).", "Our DFT code, r²SCAN single point with band energies (16 atoms, 126 k-points, bands at 4 k-points): 13 s on 4 vCPUs (Intel Xeon 6975P-C).", "Our DFT code, r²SCAN DFPT Γ-point phonons, permittivity and Born charges with their ground state (16 atoms, 60 k-points, further k-points of its own for the field's response): 26 s on 16 vCPUs (AMD EPYC).", "pydefect, finite-size charge corrections, 36 runs: 1 to 3 s each on 4 vCPUs (AMD EPYC), summing to 87 s.", "Its runs, timed or not, include those on the perfect crystal, and the semilocal search for the defect's structures."]}}